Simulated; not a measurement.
{"subject": "AlSb with Se on 6.25% of the Sb sites (1.1×10²¹ cm⁻³)", "series": ["Dopants on 6.25% of the Sb sites of AlSb (1.1×10²¹ cm⁻³)", "Se on Sb in AlSb"], "host": {"name": "AlSb", "space_group": "F-43m", "conventional_vectors_ang": {"a": [6.158, 0.0, 0.0], "b": [0.0, 0.0, 6.158], "c": [0.0, -6.158, 0.0]}, "about": "Its lattice was relaxed beforehand in our DFT code, with r²SCAN+rVV10.", "conduction_edge_at": "0.88 of the way from Γ to X", "valence_edge_at": "Γ"}, "cell": {"about": "One neutral dopant in a periodic cell with the undoped lattice, so the dopants form an ordered array, all of them substitutional, with no pairs, clusters or compensating defects. It doesn't show whether so much can be dissolved, or how much of it would be active in a real sample. In particular, one neutral dopant can't form a negative DX centre by taking another's electron.", "formula": "Al16Sb15Se", "nearest_dopants_apart_ang": 10.7, "vectors_ang": [[-6.158, 6.158, 6.158], [6.158, -6.158, 6.158], [6.158, 6.158, -6.158]]}, "structure": {"method": "r²SCAN in VASP 6.6.1 (our patched build), on a k-mesh of 3×3×3, through Γ, with our own optimiser. PBEsol first relaxed 6 starts with no symmetry in a cell of 64 atoms: the dopant on its site, with its neighbours moved out or in, with a bond broken in either of two ways, and shaken. r²SCAN then relaxed the lowest few there, each with the symmetry that it nearly had, and the best once more with no symmetry and a bond stretched. The lowest, and up to three others that might be lower at this concentration, were then relaxed in this cell. A form with less symmetry is taken only if it's lower by about 0.03 eV. In r²SCAN, a dopant whose valence differs from the replaced atom's began with a moment, and unless one is given lost it, or was lower without it. A hybrid's own relaxation, which wasn't run, might trap a carrier that this leaves free.", "site": "Sb site, beside 4 Al", "point_group": "-43m", "keeps_the_site's_symmetry": true, "dopant's_move_ang": 0.0, "bonds_ang": ["Al 2.606", "Al 2.606", "Al 2.606", "Al 2.606"], "the_replaced_atom's_bonds_ang": ["Al 2.667", "Al 2.667", "Al 2.667", "Al 2.667"], "atoms_near_the_dopant_ang": ["Se 0.000 0.000 0.000", "Al -1.505 1.505 1.505", "Al -1.504 -1.505 -1.505", "Al 1.505 1.505 -1.505", "Al 1.505 -1.505 1.505"]}, "lattice_strain": {"method": "r²SCAN in VASP 6.6.1 (our patched build): the doped cell's stress, less the undoped cell's and corrected for the plane waves' cutoff and the forces left on its atoms, over the host's stiffness. This is the strain that would free the cell, to first order, averaged over the dopant's orientations. It includes the free carriers' own effect. The bands below are at the undoped lattice, and the gap's further change is the undoped host's under this strain, in r²SCAN.", "known_error": "Against measured lattices, for 17 dopants in Si, Ge, diamond, GaAs, GaSb and two oxides, the median error in the strain over the dopants' density was 0.25 Å³, or 9%, with every sign right, which passed our check. In those oxides, Nb's in SrTiO₃ was 1% too large, and Sn's in In₂O₃ 37% too small. It has no layered host. ", "mean_linear_strain_percent": -0.35, "linear_strain_over_the_dopants'_density_ang3": -3.27, "gap's_further_change_eV": -0.014}, "bands": {"method": "Each method is a self-consistent run in VASP 6.6.1 (our patched build) on the structure above, with a Gaussian smearing of 0.08 eV and no spin–orbit coupling. Our own script unfolds its orbitals by projecting them on the host's Bloch states. A doped cell's band edge is where most of the weight of the host's edge state has gone, so the dopant's own states may lie in the gap beyond it. Where the dopant splits degenerate states, an edge or valley is the mean of those that fold onto one k-point of the cell. Changes are from the same cell with no dopant, and an edge's own shift is against the mean potential at the cores of the host's atoms beyond the dopant's neighbours. A share on an atom is that of the weight within all the atoms' spheres. Carriers count as free where over half of their orbital (or 35%, if that gives a whole number of them) lies on the host's few states nearest the edge, or nearly all on its nearest dozen, and the edge itself holds some. Two filled orbitals that share one such state evenly count as one. The plane waves reach 330 eV, with the PAW files Al_GW, Sb_GW and Se_GW. The undoped host's Fermi surface for that many carriers comes from fine k-meshes of its primitive cell, in the same method, at 0 K, and gives the rigid bands' values. The unfolded band's shift and slope at 4 pairs of k-points then give the values with the dopant, and those with the same carriers in a uniform background in its place. Those points lie away from the array's Bragg planes, on HSE06's surface for the nearest of 0.5, 1, 2 or 3 carriers in the cell. An ordered array also slows an orbital just by mixing in the host's states that it folds nearby, as a random alloy wouldn't. So the slope is divided by that which the same mixture of up to 14 of the nearest would have in the rigid bands. The Fermi level and the edges keep the array's repulsion between those states, except among nearly level ones, whose mean is taken. The optical mass is ne²/ε₀ωp², with ωp unscreened, so a measured plasma edge lies lower by about √ε∞. It has no enhancement by phonons. None of these functionals has the carriers' dynamical screening, which narrows a real doped crystal's gap, and only the hybrid has part of their exchange. Levels are from the doped cell's valence edge, and their ranges are over the k-points that were run. The dopant's own are the states with over a quarter of their weight on it, within the energies that were looked at. For these levels, an edge that isn't well defined is taken as the undoped cell's, aligned by the potential at the cores, or, in a cell with no free carriers or partly filled band, as its lowest empty level, if that is higher.", "known_error": "The masses missed our check against measured plasma energies: for 10 pairs of host and dopant, HSE06's median error was 32%, and the meta-GGAs' 19 to 34%. In HSE06, Mo in In₂O₃ got no mass, and counts as a miss. P in Ge was within 1%, Sn in In₂O₃ about 10% too light, C in GaAs 45% too heavy, and Nb in SrTiO₃ 65% too light. Two labs' masses for Al in ZnO themselves differ by a factor of 1.8. The rise of the absorption edge, or of the Fermi level over the valence edge, missed our check: for 10 donors in oxides and GaN, HSE06's was always above the measured one, by a median of 0.24 eV, or 82%, and the meta-GGAs' by 0.23 to 0.29 eV. It had the right order in 39 of the 41 pairs of one lab's samples that differ by over 0.05 eV. The gap's narrowing by carriers missed our check: for Si in β-Ga₂O₃ and Zn in GaAs, HSE06 gave only about 12% of that inferred from measurements, and the meta-GGAs about 5%. Which of a dopant's carriers are bound, and its own levels, weren't checked against measurements, and one dopant in a cell can't be a mixture of charge states. Mo on 6.25% of In₂O₃'s In sites has no free electrons here in HSE06, though measured Mo-doped films have 2 to 5×10²⁰ cm⁻³. In our tests on F in ZnO and Al in Si, a cutoff of 620 eV with finer grids moved the meta-GGAs' change of gap, Fermi level and mass by at most 1%. For Al in 54 atoms of Si, a finer k-mesh moved HSE06's by 3%, 1% and under 1%. The array's shape matters. For 147 dopants in two shapes of cell, scaled to one concentration, r²SCAN's change of gap differed by a median of 0.012 eV (28% of it), and for one in ten by over 0.04 eV, or more than its own size. Between two shapes of cell, for 120 donors and acceptors in r²SCAN, the dopant's effect on the Fermi level differed by a median of 0.006 eV (2% of its depth), and for one in ten by over 0.04 eV (9%). Its effect on the mass differed by under 4% of the mass for nine in ten. ", "HSE06, a screened hybrid": {"k_mesh": "2×2×2, shifted off Γ", "spin": "It was run without spin.", "outcome": "The dopant mixes so strongly with the host's conduction band that its electrons are neither clearly free nor clearly bound, so they are given no number, Fermi level or mass.", "undoped_gap_eV": 1.738, "conduction_edge": {"note": "It isn't well defined, since the dopant spreads its weight over levels that lie well apart.", "split_between": [{"shift_eV": -0.177, "weight_percent": 58}, {"shift_eV": 0.086, "weight_percent": 38}]}, "valence_edge": {"shift_eV": -0.104, "weight_kept_percent": 93, "on_the_dopant_percent": 1.5}, "next_valleys": [{"band": "conduction", "at": "L", "from_the_edge_when_undoped_eV": 0.191, "change_eV": null}, {"band": "conduction", "at": "Γ", "from_the_edge_when_undoped_eV": 0.524, "change_eV": null}], "conduction_band_at_the_level_that_one_electron_for_each_dopant_would_reach": {"slope_over_the_undoped_band's": 0.91, "at_each_pair_of_k_points": [0.9, 0.88, 0.93, 0.92], "with_only_the_seven_nearest_put_down_to_the_array": 0.86, "with_the_array's_own_slowing": 0.71, "weight_kept_percent": 61, "on_the_dopant_percent": 7.7, "mostly_in_its_shell": "s", "on_the_replaced_atom_when_undoped_percent": 3.4}, "impurity_bands_in_the_gap": [{"range_at_its_few_k_points_eV": [1.47, 2.02], "on_the_dopant_percent": 7, "on_its_neighbours_percent": 20}], "energies_looked_at_eV": [-1.0, 3.3], "notes": ["Its k-mesh is too coarse to give a wide band's mean level or filling, and may part one such band into several entries."]}, "r²SCAN, a meta-GGA": {"k_mesh": "6×6×6, shifted off Γ", "spin": "It was run without spin.", "outcome": "Each dopant gives 1 free electron to the host's conduction band, or 1.1×10²¹ cm⁻³.", "undoped_gap_eV": 1.469, "gap_change_eV": -0.039, "conduction_edge": {"shift_eV": -0.143, "weight_kept_percent": 63, "on_the_dopant_percent": 9.9, "split_between": [{"shift_eV": -0.143, "weight_percent": 63}, {"shift_eV": 0.099, "weight_percent": 32}]}, "valence_edge": {"shift_eV": -0.104, "weight_kept_percent": 93, "on_the_dopant_percent": 1.5}, "next_valleys": [{"band": "conduction", "at": "L", "from_the_edge_when_undoped_eV": 0.229, "change_eV": -0.016}, {"band": "conduction", "at": "Γ", "from_the_edge_when_undoped_eV": 0.626, "change_eV": -0.152}], "free_electrons": {"with_the_dopant": {"fermi_level_above_the_conduction_edge_eV": 0.239, "fermi_level_above_the_valence_edge_eV": 1.668, "optical_mass_in_electron_masses": 0.448, "unscreened_plasma_energy_eV": 1.82}, "undoped_in_a_uniform_background": {"gap_change_eV": -0.016, "fermi_level_above_the_conduction_edge_eV": 0.276, "optical_mass_in_electron_masses": 0.41, "unscreened_plasma_energy_eV": 1.9}, "undoped_with_rigid_bands": {"fermi_level_above_the_conduction_edge_eV": 0.271, "optical_mass_in_electron_masses": 0.411, "unscreened_plasma_energy_eV": 1.89, "states_at_the_fermi_level_per_eV_cm3": 7.4e+21}, "rigid_bands'_change_with_spin_orbit_coupling": {"fermi_level's_depth_eV": -0.001, "optical_mass_percent": 1}}, "band_at_the_fermi_surface": {"slope_over_the_undoped_band's": 0.92, "at_each_pair_of_k_points": [0.89, 0.9, 0.93, 0.93], "with_only_the_seven_nearest_put_down_to_the_array": 0.87, "with_the_array's_own_slowing": 0.77, "weight_kept_percent": 65, "on_the_dopant_percent": 7.3, "mostly_in_its_shell": "s", "on_the_replaced_atom_when_undoped_percent": 3.4}, "notes": ["The mass with the dopant is rough, and may change much with the cell, since the band keeps only 65% of its weight at the sampled k-points."]}, "TASK, a meta-GGA made for band gaps": {"k_mesh": "6×6×6, shifted off Γ", "spin": "It was run without spin.", "outcome": "Each dopant gives 1 free electron to the host's conduction band, or 1.1×10²¹ cm⁻³.", "undoped_gap_eV": 2.083, "gap_change_eV": -0.079, "conduction_edge": {"shift_eV": -0.186, "weight_kept_percent": 63, "on_the_dopant_percent": 10.0, "split_between": [{"shift_eV": -0.186, "weight_percent": 63}, {"shift_eV": 0.066, "weight_percent": 31}]}, "valence_edge": {"shift_eV": -0.108, "weight_kept_percent": 93, "on_the_dopant_percent": 1.4}, "next_valleys": [{"band": "conduction", "at": "L", "from_the_edge_when_undoped_eV": 0.373, "change_eV": -0.034}, {"band": "conduction", "at": "Γ", "from_the_edge_when_undoped_eV": 0.956, "change_eV": null}], "free_electrons": {"with_the_dopant": {"fermi_level_above_the_conduction_edge_eV": 0.257, "fermi_level_above_the_valence_edge_eV": 2.261, "optical_mass_in_electron_masses": 0.453, "unscreened_plasma_energy_eV": 1.81}, "undoped_in_a_uniform_background": {"gap_change_eV": -0.072, "fermi_level_above_the_conduction_edge_eV": 0.312, "optical_mass_in_electron_masses": 0.418, "unscreened_plasma_energy_eV": 1.88}, "undoped_with_rigid_bands": {"fermi_level_above_the_conduction_edge_eV": 0.289, "optical_mass_in_electron_masses": 0.423, "unscreened_plasma_energy_eV": 1.87, "states_at_the_fermi_level_per_eV_cm3": 6e+21}}, "band_at_the_fermi_surface": {"slope_over_the_undoped_band's": 0.93, "at_each_pair_of_k_points": [0.87, 0.94, 0.95, 0.95], "with_only_the_seven_nearest_put_down_to_the_array": 0.89, "with_the_array's_own_slowing": 0.81, "weight_kept_percent": 64, "on_the_dopant_percent": 8.0, "mostly_in_its_shell": "s", "on_the_replaced_atom_when_undoped_percent": 3.5}, "notes": ["The mass with the dopant is rough, and may change much with the cell, since the band keeps only 64% of its weight at the sampled k-points."]}, "LAK, a meta-GGA made for gaps and bonding": {"k_mesh": "6×6×6, shifted off Γ", "spin": "It was run without spin.", "outcome": "Each dopant gives 1 free electron to the host's conduction band, or 1.1×10²¹ cm⁻³.", "undoped_gap_eV": 1.645, "gap_change_eV": -0.025, "conduction_edge": {"shift_eV": -0.133, "weight_kept_percent": 66, "on_the_dopant_percent": 9.7, "split_between": [{"shift_eV": -0.133, "weight_percent": 66}, {"shift_eV": 0.114, "weight_percent": 30}]}, "valence_edge": {"shift_eV": -0.108, "weight_kept_percent": 93, "on_the_dopant_percent": 1.5}, "next_valleys": [{"band": "conduction", "at": "L", "from_the_edge_when_undoped_eV": 0.216, "change_eV": -0.033}, {"band": "conduction", "at": "Γ", "from_the_edge_when_undoped_eV": 0.706, "change_eV": null}], "free_electrons": {"with_the_dopant": {"fermi_level_above_the_conduction_edge_eV": 0.214, "fermi_level_above_the_valence_edge_eV": 1.834, "optical_mass_in_electron_masses": 0.449, "unscreened_plasma_energy_eV": 1.81}, "undoped_in_a_uniform_background": {"gap_change_eV": -0.004, "fermi_level_above_the_conduction_edge_eV": 0.258, "optical_mass_in_electron_masses": 0.412, "unscreened_plasma_energy_eV": 1.89}, "undoped_with_rigid_bands": {"fermi_level_above_the_conduction_edge_eV": 0.259, "optical_mass_in_electron_masses": 0.411, "unscreened_plasma_energy_eV": 1.89, "states_at_the_fermi_level_per_eV_cm3": 7.8e+21}}, "band_at_the_fermi_surface": {"slope_over_the_undoped_band's": 0.92, "at_each_pair_of_k_points": [0.9, 0.89, 0.93, 0.93], "with_only_the_seven_nearest_put_down_to_the_array": 0.87, "with_the_array's_own_slowing": 0.77, "weight_kept_percent": 65, "on_the_dopant_percent": 7.3, "mostly_in_its_shell": "s", "on_the_replaced_atom_when_undoped_percent": 3.5}, "notes": ["The mass with the dopant is rough, and may change much with the cell, since the band keeps only 65% of its weight at the sampled k-points."]}}, "repeat_in_a_second_code": {"method": "This case was drawn to be run in PBEsol in both VASP and Quantum ESPRESSO 7.5 (PseudoDojo's norm-conserving potentials, at 90 Ry), on the same structure and k-points. That tests the programs and potentials, and not the functional or our unfolding, since both take VASP's weights. Nor are these strains predictions, as the atoms aren't at rest in PBEsol.", "gap_change_eV": {"VASP": -0.041, "Quantum ESPRESSO": -0.045, "difference_percent": -10}, "conduction_band's_slope_over_the_undoped_one's": {"VASP": 0.917, "Quantum ESPRESSO": 0.894, "difference_percent": -3}, "linear_strain_over_the_dopants'_density_ang3": {"VASP": -2.59, "Quantum ESPRESSO": -2.41, "difference_percent": 7}}, "run_times": ["PBEsol bands of the doped cell in Quantum ESPRESSO (32 atoms): 440 s on 32 vCPUs (Intel Xeon).", "PBEsol bands of the undoped cell in Quantum ESPRESSO (32 atoms): 404 s on 32 vCPUs (AMD EPYC)."]}